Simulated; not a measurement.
{"property": "binding of a point defect to a dislocation", "host": "Ge", "host_structure": "diamond-cubic", "dislocation": "30° Shockley partial", "burgers_vector": "1/6⟨112⟩, 2.32 Å long", "line": "⟨110⟩", "glide_plane": "{111}", "form": "glide set, with its core atoms paired along the line", "defect": "interstitial He", "series": ["Interstitials at the 30° Shockley partial in Ge, by defect", "Interstitial He at the dislocations of Ge, by dislocation", "Interstitial He at the 30° Shockley partial in diamond-cubic elements, by host"], "definition": "The defect's energy in the perfect crystal less that at its best place found at the core, each over the same cell without it, so that a positive value means attraction. The defect is defined by the atoms added and removed, and may take any shape. The main value has the Fermi level at the middle of each method's own gap, and on each side the charge that HSE06 makes stable there, among those found. The cores' own bands keep their filling.", "cell": "A periodic cell of 576 atoms, 16.1 Å long along the line, has two straight dislocations of opposite sign, joined by a ribbon of intrinsic stacking fault. Each lies 19 Å from the nearest other, and the cell was strained to cancel its mean stress, except along the line. One dislocation takes the defect.", "method": "Plane-wave PAW DFT in our DFT code, at 0 K, with no vibrations or spin–orbit coupling. Every run has a cutoff of 330 eV (the middle of its fade, and below the program's default for many elements), with our DFT code's larger frozen core for Ge, and Gaussian smearing of 0.01 eV. r²SCAN relaxed the structures, at its own lattice. The values in HSE06 and a dielectric-dependent r²SCAN hybrid (5.6% exact exchange, which is 1/ε∞ in r²SCAN) are single points on those. Each supercell's energy follows our DFT code's search for lower electronic states, magnetic ones included. The reference is a perfect supercell of 576 atoms with the same length along the line. Forces are under 0.02 eV/Å, at the k-point (¼, ¼, ¼). Charged cells have Kumagai and Oba's correction, with r²SCAN's static permittivity (a mean of 17.7), and the two cells are aligned by the potential at the atoms farthest from the cores. A charge counts only where our own test finds its carriers bound to the defect, and not spread through the cell or along a core. A carrier that only a hybrid's own relaxation would trap is missed.", "search": "At the core the learned potential PET-MAD made 96 relaxations, from unlike hollows and other places and from random leaps. At each charge of the main search another learned potential relaxed 76 starts. DFT relaxed 6 structures: the lowest of those, and at other charges its own lowest. The perfect crystal was searched likewise, with 2 in DFT.", "known_errors": "This kind of calculation missed its small check against measurements. In Si, r²SCAN binds neutral O 44% and neutral B 90% more strongly than measured, and neutral Au 53% more weakly, though measurements average over sites. A weaker check of sites, mostly against images of nitride alloys, passed with 9 of 10: in eight cases in GaN, AlN and diamond (four from one experiment) r²SCAN puts the solute on the observed side of the core, as its size alone would, and in GaN it picks the dislocation that gathers more Al, but not the one that gathers more Mg. Binding energies in other hosts, and the charge levels, are unchecked. In 15 repeats, a cell with 1.8 times the atoms changed r²SCAN's binding by 0.025 eV (3%) on average, and by up to 0.08 eV (20%) for a charged dopant in GaAs. In 5, a longer line changed it by 0.016 eV (1%) on average. In 29 random cases, two searches from different seeds, one twice as wide and neither with exchanges of atoms, gave main values within 0.05 eV in 25. For a vacancy and an interstitial in SiC they differed by 0.6 and 0.7 eV (19 and 66%). In 6 cases the energy at some charge differed by over 0.1 eV, so the other charges and the levels are less sure. On 67 bindings in 14 semiconductors, r²SCAN in VASP differed by 0.024 eV (2%) on average, and at most by 0.18 eV (43%), for Cu in InP. That leaves out five in which VASP ended in another spin state, and those in which it gave no value. In 58 tests of r²SCAN, PBEsol and RPBE on small cells, these settings gave forces within 0.5% of those at 600 eV with the default cores.", "doubts": ["Some of these results are doubtful; see the notes after them."], "charge": {"at_the_core": 0, "in_the_perfect_crystal": 0}, "binding_energy_eV": {"r²SCAN": 0.56, "HSE06": 0.55, "dielectric-dependent r²SCAN hybrid": 0.56}, "agreement": "All find attraction. They span 0.01 eV, or 2% of their mean size.", "by_charge": {"+2": {"r²SCAN at the core": "leaves holes in a band", "r²SCAN in the perfect crystal": "not calculated"}, "0": {"r²SCAN at the core": "10 Ge at 2.72–3.34 Å, 0.0 μB", "r²SCAN in the perfect crystal": "10 Ge at 2.51–2.85 Å, 0.0 μB", "binding_eV": {"r²SCAN": 0.56, "HSE06": 0.55}}, "−2": {"r²SCAN at the core": "leaves electrons in a band", "r²SCAN in the perfect crystal": "not calculated"}}, "charge_levels": {"about": "Transitions between the charges that count, in eV above the perfect crystal's valence edge, so with no shallow, hydrogen-like ones. HSE06 has only the charges that r²SCAN makes stable in or near its gap, at the core or in the crystal. The core's are given only within the window in which the clean core stays neutral, as judged by the clean array's bands and by opening a bond to trap two carriers.", "r²SCAN": {"crystal's_gap": 0.34, "in_the_perfect_crystal": "none found", "window": [0.09, 0.23], "at_the_core": "none found", "binding_eV_with_the_Fermi_level_at_the_window's_ends": [0.56, 0.56]}, "HSE06": {"crystal's_gap": 0.77, "in_the_perfect_crystal": "none found", "window": [0.11, 0.61], "at_the_core": "none found", "binding_eV_with_the_Fermi_level_at_the_window's_ends": [0.55, 0.55]}}, "by_place": {"about": "r²SCAN's binding at each unlike place that it relaxed, with the charge 0 there and in the perfect crystal.", "columns": ["x from the core's middle (Å)", "y", "the clean site's volume (% over the crystal's)", "nearest atoms", "binding (eV)"], "rows": [[0.1, -0.3, 5.1, "10 Ge at 2.72–3.34 Å", 0.56], [0.1, 1.0, 3.4, "11 Ge at 2.79–3.40 Å", 0.54]]}, "structures_in_r²SCAN": {"about": "Of the main states. Atoms are given in Å from the guest, with z along the line, and at the core y normal to {111}. The crystal's nearest neighbours are 2.46 Å apart. An interstitial's clean site is the six nearest atoms of the clean cell. A Löwdin charge depends on its basis, and suits only a comparison of the two places.", "clean_core": {"period_ang": 8.03, "in_8.03_ang_of_line": {"rings_of_3_4_5_or_7_atoms": {"5": 3}, "atoms_without_their_four_usual_neighbours": {}}, "shortest_and_longest_bonds_ang": {"Ge–Ge": [2.41, 2.57]}, "least_and_greatest_bond_angle_deg": [90, 126]}, "at_the_core": {"ang_from_the_core's_middle": 0.4, "side": "level with its middle", "clean_site's_Voronoi_volume_percent_over_the_crystal's": 5.1, "electron's_potential_energy_at_the_clean_site_over_the_far_atoms'_eV": 0.01, "nearest_atoms": "10 Ge at 2.72–3.34 Å", "host_atoms_that_moved_over_0.3_bonds": 0, "Lowdin_charge_e": 0.03, "moment_added_to_the_cell_muB": 0.0, "atoms": ["He 0.00 0.00 0.00", "Ge 2.02 0.28 1.81", "Ge -2.08 0.30 -1.76", "Ge -0.01 1.30 -2.73", "Ge 1.75 -2.17 1.30", "Ge -0.03 1.31 2.79", "Ge -1.88 -2.14 -1.24", "Ge -0.63 -2.93 0.86", "Ge 2.14 0.25 -2.36", "Ge -2.19 0.28 2.41", "Ge 3.14 1.11 -0.25", "Ge -3.22 1.11 0.30", "Ge 1.78 -2.19 -2.74", "Ge -1.89 -2.15 2.80", "Ge -0.01 3.65 -2.03", "Ge -0.03 3.66 2.13", "Ge 2.93 -3.02 -0.71", "Ge -0.61 -2.93 -3.16"]}, "in_the_perfect_crystal": {"nearest_atoms": "10 Ge at 2.51–2.85 Å", "host_atoms_that_moved_over_0.3_bonds": 0, "Lowdin_charge_e": 0.05, "moment_added_to_the_cell_muB": 0.0, "relaxation_volume_from_the_cell's_pressure_ang3": 4.7, "atoms": ["He 0.00 0.00 0.00", "Ge -1.18 0.84 -2.05", "Ge -1.18 0.84 2.05", "Ge 0.00 -2.51 0.00", "Ge 2.36 0.84 0.00", "Ge 2.33 -1.64 0.00", "Ge -1.16 -1.64 -2.01", "Ge 1.16 1.65 -2.01", "Ge 1.16 1.65 2.01", "Ge -1.16 -1.64 2.01", "Ge -2.33 1.65 0.00"]}}, "notes_on_the_results": {"doubts": ["Our DFT code warned of gap_may_close in HSE06 and the dielectric-dependent r²SCAN hybrid."]}, "run_times": ["r²SCAN relaxation of the host alone in the dipole's cell, with a search for lower electronic states, in our DFT code (576 atoms): 397 s on 32 vCPUs (AMD EPYC).", "a search of a defect's sites and shapes, with the learned potential PET-MAD, 2 runs (576 atoms): 274 to 440 s each on 16 vCPUs (AMD EPYC).", "r²SCAN relaxation of the defect in the dipole's cell, with a search for lower electronic states, in our DFT code, 6 runs (577 atoms): 27 to 40 s each on one H100.", "relaxations with a learned potential, and not DFT, 6 runs (577 atoms): 7 to 17 s each on one shared H100.", "HSE06 single point of the defect in the dipole's cell, with a search for lower electronic states, in our DFT code (577 atoms): 51 s on one H100.", "HSE06 single point of the host alone in the dipole's cell, with a search for lower electronic states, in our DFT code (576 atoms): 48 s on one H200.", "r²SCAN relaxation of carriers that the clean core traps, in the dipole's cell, with a search for lower electronic states, in our DFT code, 2 runs (576 atoms): 408 to 462 s each on 32 vCPUs (AMD EPYC).", "dielectric-dependent r²SCAN hybrid single point of the defect in the dipole's cell, with a search for lower electronic states, in our DFT code (577 atoms): 72 s on one H100.", "dielectric-dependent r²SCAN hybrid single point of the host alone in the dipole's cell, with a search for lower electronic states, in our DFT code (576 atoms): 66 s on one H200.", "r²SCAN relaxation of the host alone in the perfect supercell, with a search for lower electronic states, in our DFT code (576 atoms): 359 s on 32 vCPUs (AMD EPYC).", "r²SCAN relaxation of the defect in the perfect supercell, with a search for lower electronic states, in our DFT code, 2 runs (577 atoms): 28 to 33 s each on one H100.", "HSE06 single point of the defect in the perfect supercell, with a search for lower electronic states, in our DFT code (577 atoms): 49 s on one H100.", "HSE06 single point of the host alone in the perfect supercell, with a search for lower electronic states, in our DFT code (576 atoms): 46 s on one H200.", "dielectric-dependent r²SCAN hybrid single point of the defect in the perfect supercell, with a search for lower electronic states, in our DFT code (577 atoms): 69 s on one H100.", "dielectric-dependent r²SCAN hybrid single point of the host alone in the perfect supercell, with a search for lower electronic states, in our DFT code (576 atoms): 62 s on one H200."]}